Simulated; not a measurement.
{"formula": "K3V(O2)4", "space_group": "I-42m", "property": "Bader charges", "method": {"name": "r²SCAN, with Bader's analysis of the density", "program": "our DFT code", "known_error": "In our tests on over 100 crystals, our DFT code's and VASP's mean charges of an element differed by 0.01 e in the median, and by about 0.3 e at most, in perchlorates, where our DFT code's match a calculation with all the electrons."}, "notes": ["A Bader charge is not an oxidation state: in a salt it's usually smaller, and in an alloy it also counts how the atoms share the space.", "Our own script averages the atoms' charges, and gives any maximum of the density on a bond between two like atoms of a non-metal or metalloid to those atoms.", "The remaining notes are on the crystal's structure and ground state.", "The gap in r²SCAN is typically 20 to 30% too narrow, by our tests."], "values": {"mean_charges_e": {"K": 0.88, "V": 2.25, "O": -0.61}, "mean_basin_volumes_Å3": {"K": 18.8, "V": 6.2, "O": 13.5}}, "structure": {"cell": {"a": 6.703, "c": 7.592}, "sites": [["K", "2a", 0, 0, 0], ["K", "4d", 0, 0.5, 0.25], ["V", "2b", 0, 0, 0.5], ["O", "8i", 0.135, 0.135, 0.3162], ["O", "8i", 0.2043, 0.2043, 0.4866]], "relaxed_in": "r²SCAN", "starting_structure": "a calculated one from the Materials Cloud three-dimensional crystals database, as copied in the data set Massive Atomic Diversity"}, "ground_state": {"method": "r²SCAN", "program": "our DFT code", "energy_above_hull_meV_per_atom": 159, "magnetic_order": "none"}, "run_times": {"this_property": ["Our DFT code, r²SCAN single point with Bader charges (12 atoms, 6×6×6 k-mesh): 20 s on 4 vCPUs (AMD EPYC)."]}}